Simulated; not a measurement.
{"formula": "Y3MgAlS7", "space_group": "P6_3", "property": "Seebeck coefficient against doping and temperature", "of": {"carriers": "holes"}, "method": {"name": "Boltzmann equation at a constant relaxation time, on HSE06's bands with spin–orbit coupling, as our own script fitted them to its levels and r²SCAN's", "program": "The DFT code and BoltzTraP2 26.3.1", "known_error": "In our only tests with gaps over 1 eV in r²SCAN, on three oxides and TiCoSb, whose gaps reach 2.2 eV, it fell short of all 14 measured coefficients, typically by a third. Our checks add no k-points between the lines that a note describes, so a value can occasionally be off by several times what they show, above all where many bands cross near an edge, as in a supercell."}, "notes": ["Each mass is that of one parabolic band with as many holes and the same conductivity or Seebeck coefficient.", "The values without an axis are for grains of all orientations side by side.", "While one sign of carrier conducts, the coefficient depends on how the relaxation time changes with energy, and not on its length. The second set of values has scattering in proportion to the density of states, which in doped crystals missed measurements by more, nearly always falling short, and sometimes had the wrong sign.", "The highest power factor is sought among the dopings of 10¹⁷ to 10²¹ per cm³ that give the coefficient the carriers' own sign, and leave the Fermi level within 0.5 eV of the gap.", "Doping only moves the Fermi level in the static crystal's bands, which is crude at 10²¹ per cm³. Phonon drag and polarons are left out, and whether the crystal can be so doped or so heated isn't calculated.", "The remaining notes are on the crystal's structure and ground state.", "The gap in r²SCAN is typically 20 to 30% too narrow, by our tests."], "structure": {"cell": {"a": 9.7, "c": 6.163}, "sites": [["Y", "6c", 0.1521, 0.3811, 0], ["Mg", "2a", 0, 0, 0.3305], ["Al", "2b", "1/3", "2/3", 0.4237], ["S", "2b", "1/3", "2/3", 0.7867], ["S", "6c", 0.0937, 0.5734, 0.2677], ["S", "6c", 0.1054, 0.2428, 0.5907]], "relaxed_in": "r²SCAN", "starting_structure": "a guess, made by putting other elements into another crystal's structure, and relaxing or resizing it with learned potentials"}, "values": {"net_doping_per_cm3": [1e+18, 1e+19, 1e+20, 1e+21], "seebeck_coefficient_microvolt_per_K": {"300 K": [496, 305, 154, 45], "600 K": [624, 427, 240, 84], "900 K": [684, 486, 292, 118]}, "seebeck_coefficient_with_scattering_by_density_of_states_microvolt_per_K": {"300 K": [400, 210, 78, 7], "600 K": [526, 330, 154, 26], "900 K": [597, 399, 210, 51]}, "seebeck_coefficient_by_axis_microvolt_per_K": {"a": {"300 K": [492, 302, 154, 42], "600 K": [621, 424, 237, 74], "900 K": [676, 478, 283, 103]}, "c": {"300 K": [509, 317, 153, 55], "600 K": [633, 436, 249, 114], "900 K": [708, 511, 318, 156]}}, "conductivity_over_relaxation_time_1e18_per_ohm_m_s": {"300 K": [0.028, 0.28, 2.5, 20], "600 K": [0.023, 0.23, 2.2, 17], "900 K": [0.02, 0.2, 1.9, 15]}, "conductivity_over_relaxation_time_by_axis_1e18_per_ohm_m_s": {"a": {"300 K": [0.033, 0.32, 2.8, 23], "600 K": [0.027, 0.27, 2.6, 19], "900 K": [0.022, 0.22, 2.1, 16]}, "c": {"300 K": [0.018, 0.18, 1.8, 14], "600 K": [0.016, 0.16, 1.6, 14], "900 K": [0.015, 0.15, 1.4, 13]}}, "fermi_level_below_the_valence_band_top_eV": {"300 K": [-0.08, -0.02, 0.07, 0.24], "600 K": [-0.23, -0.11, 0.02, 0.22], "900 K": [-0.41, -0.23, -0.05, 0.19]}, "conductivity_mass_in_electron_masses": {"300 K": [1.0, 1.0, 1.1, 1.4], "600 K": [1.2, 1.2, 1.3, 1.6], "900 K": [1.4, 1.4, 1.5, 1.9]}, "seebeck_mass_in_electron_masses": {"300 K": [1.0, 1.1, 1.4, 1.5], "600 K": [1.4, 1.4, 1.5, 1.5], "900 K": [1.5, 1.5, 1.5, 1.5]}, "highest_power_factor_over_relaxation_time_1e10_W_per_m_K2_s": {"300 K": 6.7, "600 K": 16, "900 K": 24}, "doping_at_that_power_factor_per_cm3": {"300 K": 2e+20, "600 K": 4e+20, "900 K": 5e+20}, "seebeck_coefficient_at_that_power_factor_microvolt_per_K": {"300 K": 108, "600 K": 149, "900 K": 169}, "gap_of_these_bands_eV": 3.47}, "ground_state": {"method": "r²SCAN", "program": "dft", "energy_above_hull_meV_per_atom": 18, "magnetic_order": "none"}, "notes_on_the_results": {"notes": ["The bands are r²SCAN's, corrected by a fit to HSE06's own levels at 34 k-points. Near the edges the fit misses a point that is left out of it by about 5 meV, on average.", "The bands have a gap of 3.47 eV, against a gap of 2.90 eV in r²SCAN with spin–orbit coupling.", "Within 0.3 eV of their top, the valence bands have maxima at Γ (one valley) and at Γ (one valley, 0.07 eV lower).", "The sums count the calculated bands' states within 1.2 eV of the band edges, with BoltzTraP2's limit on the Fermi function's argument (fd._FD_XMAX) set to 60. For the second set, our script finds the mean squared velocity at each energy in bins of 0.005 meV, on up to eight randomly shifted k-meshes.", "BoltzTraP2 interpolated the bands from 368 k-points that symmetry leaves distinct, and misses further points near the edges by about 3 meV. The crystal's lattice planes lie up to 8.4 Å apart, so each k-point near a band edge was put on a line of 16 across the zone, at right angles to those planes. As a check, the sums were repeated with lines of half as many, with other random shifts. That changes the given tables of Seebeck coefficients and conductivities by 2% or less, with a coefficient's size taken as at least 86 μV/K and at most 500."]}, "run_times": {"this_property": ["r²SCAN+SOC single point with band energies, 6 runs (24 atoms, 36 k-points): from 19 s (bands at 3 k-points) to 2.0 min (bands at 40 k-points) on 16 vCPUs, summing to 5.9 min.", "Gaussian-process model of a hybrid's correction to the bands, 3 runs: 1 s each on 4 vCPUs (AMD EPYC), summing to 3 s.", "HSE06+SOC single point with band energies, 4 runs (24 atoms, 12 k-points, light settings): from 5.6 min to 8.5 min (both of those: bands at 6 k-points) on 32 vCPUs (Intel Xeon), summing to 29 min.", "r²SCAN+SOC single point with band energies, 4 runs (24 atoms, 36 k-points): from 2.1 min to 3.2 min (both of those: bands at 63 k-points) on 16 vCPUs (Intel Xeon), summing to 10 min.", "BoltzTraP2, band interpolation and Boltzmann transport, 2 runs (24 atoms): 24 s (42 bands, 368 irreducible k-points) and 37 s (44 bands, 194 irreducible k-points) on 4 vCPUs (AMD EPYC).", "BoltzTraP2, band interpolation and search for valleys (24 atoms, 42 bands, 124 irreducible k-points): 3 s on 4 vCPUs (AMD EPYC).", "Together these used 20 vCPU-hours."]}}